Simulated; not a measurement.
{"formula": "NiPdSb6", "space_group": "C2/m", "property": "Bader charges", "method": {"name": "r²SCAN+rVV10, with Bader's analysis of the density", "program": "our DFT code", "known_error": "In our tests on over 100 crystals, our DFT code's and VASP's mean charges of an element differed by 0.01 e in the median, and by about 0.3 e at most, in perchlorates, where our DFT code's match a calculation with all the electrons."}, "notes": ["Sites are numbered by element in the order of the structure's list, and are given only where an element's atoms differ by 0.05 e or more.", "A Bader charge is not an oxidation state: in a salt it's usually smaller, and in an alloy it also counts how the atoms share the space.", "Our own script averages the atoms' charges, and gives any maximum of the density on a bond between two like atoms of a non-metal or metalloid to those atoms.", "Electrons between the atoms, as in an electride, count as an atom's unless the density has a maximum there.", "The values leave out spin–orbit coupling."], "structure": {"cell": {"a": 13.135, "b": 9.296, "c": 9.305, "beta": 134.85}, "sites": [["Ni", "4e", 0.25, 0.25, 0], ["Pd", "4f", 0.25, 0.25, 0.5], ["Sb", "4i", 0.1518, 0, 0.3044], ["Sb", "4i", 0.1601, 0, 0.9954], ["Sb", "8j", 0.0079, 0.3411, 0.6643], ["Sb", "8j", 0.1586, 0.3437, 0.1513]], "relaxed_in": "r²SCAN+rVV10", "starting_structure": "a calculated one from the Alexandria database"}, "values": {"mean_charges_e": {"Ni": -0.24, "Pd": -0.53, "Sb": 0.13}, "charges_of_unlike_sites_e": {"Sb1": 0.17, "Sb2": 0.09, "Sb3": 0.13, "Sb4": 0.13}, "mean_basin_volumes_Å3": {"Ni": 14.2, "Pd": 20.1, "Sb": 27.6}}, "ground_state": {"method": "r²SCAN+rVV10", "program": "our DFT code", "energy_above_hull_meV_per_atom": 30, "magnetic_order": "none"}, "run_times": {"this_property": ["Our DFT code, r²SCAN+rVV10 single point with Bader charges (16 atoms, 6×6×6 k-mesh): 48 s on 16 vCPUs (Intel Xeon)."]}}